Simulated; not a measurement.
{"formula": "BaYCuSe3", "space_group": "Cmcm", "property": "effective masses", "method": {"name": "r²SCAN+rVV10 without spin–orbit coupling or phonons, as the bare bands' conductivity masses, averaged over each edge's carriers at 300 K", "program": "The DFT code and BoltzTraP2 26.3.1", "known_error": "In our tests against HSE06 with spin–orbit coupling, r²SCAN's mean masses were 8% off for the electrons of 12 semiconductors and 13% off for the holes of nine, which were mostly too light."}, "notes": ["A carrier's mass is the harmonic mean over directions.", "The distance to the next band is the least at one k-point, among the states within 0.1 eV of the edge.", "Coordinates of k are in the reciprocal axes of the conventional cell.", "The remaining notes are on the crystal's structure and ground state.", "r²SCAN+rVV10 puts Cu's and Ag's filled d levels too high, so such a compound's gap is typically 0.6 to 1.1 eV too narrow, and can close."], "structure": {"cell": {"a": 4.148, "b": 13.908, "c": 10.591}, "sites": [["Ba", "4c", 0, 0.2538, 0.25], ["Y", "4a", 0, 0, 0], ["Cu", "4c", 0, 0.5329, 0.25], ["Se", "4c", 0, 0.9321, 0.25], ["Se", "8f", 0, 0.3649, 0.5617]], "relaxed_in": "r²SCAN+rVV10", "starting_structure": "a calculated one from the Open Quantum Materials Database"}, "values": {"electron_mass_mₑ": 0.58, "electron_masses_by_direction_mₑ": {"along a": 0.34, "along b": 0.83, "along c": 0.91}, "electron_density_of_states_mass_mₑ": 0.63, "effective_density_of_conduction_states_at_300_K_per_cm3": 1.3e+19, "conduction_bottom_at": "zone-boundary point k = (0, 1, 0)", "distance_to_the_next_conduction_band_eV": 0.47, "hole_mass_mₑ": 0.74, "hole_masses_by_direction_mₑ": {"along a": 0.4, "along c": 1.1, "along b": 1.4}, "hole_density_of_states_mass_mₑ": 0.81, "effective_density_of_valence_states_at_300_K_per_cm3": 1.8e+19, "valence_top_at": "Γ", "distance_to_the_next_valence_band_eV": 0.02}, "ground_state": {"method": "r²SCAN+rVV10", "program": "dft", "energy_above_hull_meV_per_atom": 0, "magnetic_order": "none"}, "notes_on_the_results": {"notes": ["The remaining notes are on the crystal's structure and ground state.", "The crystal's relaxation began in space group Pnma with 24 atoms in the primitive cell, and ended within 0.03 Å of the higher symmetry of space group Cmcm."]}, "run_times": {"this_property": ["r²SCAN+rVV10 single point with band energies, 6 runs (12 atoms, 48 k-points): from 13 s (bands at 42 k-points) to 22 s (bands at 320 k-points) on 16 vCPUs, summing to 99 s.", "BoltzTraP2, band interpolation and Boltzmann transport (12 atoms, 6 bands, 486 irreducible k-points): 10 s on 4 vCPUs (Intel Xeon).", "Together these used 27 vCPU-minutes."]}}